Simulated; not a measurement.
{"formula": "Sc2HfAl3", "space_group": "Imma", "property": "electric field gradients and quadrupole couplings", "method": {"name": "r²SCAN", "program": "dft", "known_error": "In our tests on 74 crystals, none a known magnet or with a U, 83 quadrupole couplings lay typically 10% from the measured ones, but small ones can be far off, and in four salts with nearly degenerate d orbitals Fe's Mössbauer splittings were mostly 1.6 to 3 times too large."}, "notes": ["The gradients are for atoms at rest. Vzz is the tensor's principal value of largest size. A coupling is the size of eQVzz/h, for the isotope's tabulated quadrupole moment Q (Stone, IAEA, INDC(NDS)-0833, 2021). A site's number counts its element's sites in the structure's order.", "Spin–orbit coupling is left out, which can move the gradients at and beside Hf. In our tests it moved some heavy elements' by next to nothing, and Bi's in Bi₂Se₃ by over half.", "The gradients are those of the magnetic state, whose order, uneven filling of the orbitals or slight distortion can give a site a gradient or an asymmetry that the structure's symmetry forbids. Where it makes a site's atoms differ, the largest is given. An NQR line leaves out the hyperfine field of that order, which would split it."], "caution": "Some of these results are doubtful; see the notes after them.", "values": {"sites": {"Sc1": {"Vzz_1e21_V_per_m2": 0.15, "asymmetry": 0.09, "isotope": "45Sc", "quadrupole_coupling_size_MHz": 0.801, "highest_NQR_line_MHz": 0.171}, "Sc2": {"Vzz_1e21_V_per_m2": 0.65, "asymmetry": 0.77, "isotope": "45Sc", "quadrupole_coupling_size_MHz": 3.45, "highest_NQR_line_MHz": 0.692}, "Hf": {"Vzz_1e21_V_per_m2": 7.02, "asymmetry": 0.43, "isotope": "177Hf", "quadrupole_coupling_size_MHz": 572, "highest_NQR_line_MHz": 120}, "Al1": {"Vzz_1e21_V_per_m2": -2.57, "asymmetry": 0.14, "Vzz_axis": "at 39° to its shortest bond (to Hf)", "isotope": "27Al", "quadrupole_coupling_size_MHz": 9.1, "highest_NQR_line_MHz": 2.72}, "Al2": {"Vzz_1e21_V_per_m2": -2.46, "asymmetry": 0.08, "Vzz_axis": "along b", "isotope": "27Al", "quadrupole_coupling_size_MHz": 8.71, "highest_NQR_line_MHz": 2.61}}}, "structure": {"cell": {"a": 4.272, "b": 8.349, "c": 12.806}, "sites": [["Sc", "4e", 0, 0.25, 0.1668], ["Sc", "4e", 0, 0.25, 0.4988], ["Hf", "4e", 0, 0.25, 0.8337], ["Al", "4a", 0, 0, 0], ["Al", "8h", 0, 0.0042, 0.6678]], "relaxed_in": "r²SCAN", "starting_structure": "a calculated one from the Alexandria database"}, "ground_state": {"method": "r²SCAN", "program": "dft", "energy_above_hull_meV_per_atom": 46, "magnetic_order": "ferromagnetic", "kind_of_order_is_decided_in_this_method": false}, "notes_on_the_results": {"notes": ["By Löwdin's projections, Al1's p orbital along the axis of Vzz holds 0.98 electrons, and the two across it 0.76 each on average; Al2's p orbital along the axis of Vzz holds 0.97 electrons, and the two across it 0.75 each on average. These counts move charge from anions to cations, so they compare only between sites with like neighbours, and to about 0.03 electron. In our tests such counts followed large changes of a gradient, but not always those of about 10%.", "At Sc1, Sc2 and Hf, a coarser mesh of k-points may change the gradient by up to a quarter, or by 0.04 × 10²¹ V/m² where it is small.", "The remaining notes are on the crystal's structure and ground state.", "The magnetic order is undecided, since the lowest states are too close to rank with confidence. DFT often gives a metal weak moments that the real one lacks, so this one's may not be real."]}, "run_times": {"this_property": ["r²SCAN single point with electric field gradients, 2 runs (12 atoms, spin-polarised): 32 s (400 k-points) and 50 s (864 k-points) on 16 vCPUs (AMD EPYC).", "r²SCAN single point (12 atoms, 576 k-points, spin-polarised): 53 s on 16 vCPUs (AMD EPYC).", "Together these used 36 vCPU-minutes."]}}